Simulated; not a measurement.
{"formula": "CaF2", "space_group": "Fm-3m", "property": "barrier to an ion's migration", "of": {"ion": "F", "charge": -1, "mechanism": "interstitial", "path": "the easiest"}, "method": {"name": "r²SCAN in a supercell, on paths from nudged elastic bands in the learned potential PET-MAD", "program": "The DFT code, with UPET 0.3.1 and ASE 3.30 for the paths", "known_error": "For insulators' own interstitials we have compared only four barriers with measurements, and plain r²SCAN was 0.2 to 0.4 eV too low for F in three fluorites, and 0.06 for Ag in AgBr."}, "notes": ["The barrier is the least energy, above the lowest form of one isolated interstitial, at which the hops that were found join into an endless path. The energy to make the interstitial, its binding to other defects, and zero-point motion are left out.", "The supercell has 48 atoms and repeats every 9.4 Å, with the crystal's lattice held. The interstitial is made by adding F⁻, against a uniform background charge, so no polaron goes with it.", "The potential's own values, the hops' lengths and the size corrections come from structures that the learned potential PET-MAD relaxed and DFT didn't. The potential was trained on r²SCAN, and has no notion of charge.", "Each energy has its own size correction, for the strain between the defect and its periodic copies, which the potential finds in a cell of 192 atoms.", "Fixed settings of the search for hops, unless a run says otherwise: BFGS relaxes the defect's forms to 0.015 eV/Å or for 150 steps, whichever comes first. A band starts with 5 to 9 images between its ends, and has springs of 1 eV/Å² and the improved tangent. FIRE moves it to 0.3 eV/Å or for 25 steps, and then, with its top image climbing and looser limits for the others, to 0.04 eV/Å or for 80 steps. A band that passes a resting place is split there. A top image that hasn't settled is then moved on its own, by BFGS. A hop is given up if its ends relax to other places, if over 0.12 eV/Å is left on its top image, or if an atom jumps over 2.2 Å between images. In a larger cell BFGS relaxes each form and saddle to 0.01 eV/Å or for 110 steps, with a saddle kept from moving along its band. Any band still running 120 minutes into the search is stopped, and so is any relaxation at 180 minutes.", "Fixed settings of DFT's correction of a hop: it takes up to 10 quasi-Newton steps, which start from the potential's force constants and move no atom over 0.2 Å. They end once the next is predicted to change the energy by under 0.02 eV, or 0.06 after the last that is allowed, and that change is added. A saddle whose first forces reach 0.15 eV/Å (rms) is also tested by a step off it.", "The remaining notes are on the crystal's structure and ground state.", "The gap of a halide in r²SCAN is typically 25 to 35% too narrow, by our tests."], "caution": "Some of these results are doubtful; see the notes after them.", "structure": {"cell": {"a": 5.439}, "sites": [["Ca", "4a", 0, 0, 0], ["F", "8c", 0.25, 0.25, 0.25]], "relaxed_in": "r²SCAN", "starting_structure": "a measured one from the Crystallography Open Database"}, "values": {"barrier_eV": 0.6, "path_crosses_the_crystal": "in all three directions", "hops_calculated_in_DFT": [{"between": "two like interstitial sites", "atoms_move_by_Å": [2.35, 2.35], "saddle_above_the_lowest_form_eV": 0.6}], "neighbours_of_the_ion_that_moves_farthest": {"at_the_limiting_saddle": "3 Ca at 2.26 Å and 5 F at 2.39 to 2.78 Å", "nearest_other_atom_there": "F at 2.80 Å", "nearest_Ca_there_had_they_not_moved": "2.27 to 2.36 Å"}, "size_correction_in_the_barrier_eV": 0.08, "by_the_learned_potential_alone": {"barrier_eV": 0.56, "energies_along_the_limiting_hop_without_size_correction_eV": [0.0, 0.21, 0.43, 0.48, 0.43, 0.23, 0.0], "limiting_hop_bows_by_Å": 0.0}}, "ground_state": {"method": "r²SCAN", "program": "dft", "energy_above_hull_meV_per_atom": 0, "magnetic_order": "none"}, "notes_on_the_results": {"notes": ["As the potential relaxes it, without DFT, the interstitial is at (0.00, 0.00, 0.50), with 6 Ca at 2.61 Å and 8 F at 2.48 Å.", "For the interstitial, DFT's energy is that of a structure which the potential relaxed and DFT didn't, since DFT's forces on it were already small.", "On the potential's interstitial and saddle, r²SCAN found forces of 0.07 eV/Å (rms). Relaxing the saddle in r²SCAN moved atoms by up to 0.07 Å. That took 1 step for the saddle.", "In the supercell the potential has 0.48 eV for the saddle that limits its own easiest path, and on the same structures, with no atom moved, a second potential, PET-OMat, has 0.59 eV.", "The search follows a limited number of forms and hops, and can miss a lower path. Of 2 candidate hops, 1 was followed to a saddle.", "The remaining notes are on the crystal's structure and ground state.", "Only estimates put some other structures of this formula higher, so one may still be lower. They rest partly on a stored DFT result in the DFT code's r²SCAN+rVV10, shifted by a fit to the scale of the DFT code's r²SCAN, and partly on a structure that a learned potential relaxed, and DFT didn't."]}, "run_times": {"this_property": ["The learned potential PET-MAD, relaxations and nudged elastic bands for an interstitial's hops (49 atoms, at least 1 path, minima and saddles relaxed again with 193 atoms): 72 s on 16 vCPUs (AMD EPYC).", "The learned potential PET-MAD, finite-difference Hessian to precondition DFT's steps, 2 runs (49 atoms): 34 to 74 s each on 4 vCPUs (AMD EPYC).", "r²SCAN single point, 3 runs (49 atoms, 1 k-point, charged cell): 10 to 39 s each on 4 vCPUs (Intel Xeon), summing to 78 s.", "Together these used 32 vCPU-minutes."]}}